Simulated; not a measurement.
{"material": "Dy on ZnTe(110)", "family": "semiconductors under one contact", "design": {"semiconductor": "ZnTe", "face": "(110)", "contact": "Dy"}, "name": "Dy on ZnTe(110)", "semiconductor": "ZnTe", "semiconductor_face": "(110)", "contact": "Dy", "contact_structure": "hcp", "contact_space_group": "P6_3/mmc", "spin": "none, so any magnetic order is left out", "terminating_element": null, "segregated_element": null, "method": "Periodic cells of alternating semiconductor and contact, each with two interfaces and its own orientation of the contact, which takes the strain. The learned potential PET-MAD chose each cell's endings and arrangement. Our DFT code then relaxed all but the semiconductor's middle in r²SCAN (PAW, 480 eV). A barrier joins r²SCAN's Fermi level to the bulk's HSE06 band edges through the electrostatic potential in that middle, with spin–orbit coupling in the valence edge. It and the interface energy are means of the cell's two interfaces. The interface energy is against the bulk semiconductor and the strained contact, whose strain energy is the learned potential's, at the chemical potentials given, which are in the middle of any range that is left free, and against the pure element for any added atoms. That with no reservoir has each cell at the potentials that favour it least, of those that the two crystals allow. A relaxation has settled once its forces are under 0.12 eV/Å and the next step promises under 0.03 eV, or once they are under 0.35 eV/Å and two steps have gained under 0.03 eV.", "check_against_measurements": {"summary": "The calculated electron barriers were compared with 84 published values, for cleanly laid metals and a few silicides on 16 semiconductors, and their difference between two semiconductors under one contact was 0.42 eV off (root mean square), or 0.38 eV without two partly finished cases. Diamond, SiC, GaN and ZnO were then set aside, as their barriers had been 0.6 to 1.2 eV off in separate checks of changing the contact, and on the other eleven it was 0.30 eV off, against 0.58 eV for predicting none, with barriers that were 0.16 eV too low on average, and nearly 0.4 eV on ZnS, ZnTe and CdTe. The difference between two contacts on one III–V crystal was worse than predicting none, and so was that between two nitrides or other such compounds on Si or Ge. On Ge, counting a later comparison, six of the seven contacts that were calculated under 0.35 eV measure 0.49 to 0.60. The ordered alloys, InAs, GaSb, AlSb, AlP, BP, BAs, BeTe, CdSe, the polar faces of CdS, compound contacts on any of these but Si and Ge, hole barriers, interface energies and the effect of changing the face are unchecked.", "properties": {"electron barrier": {"bar": "missed, with an error in a change of 0.42 eV, against a bar of 0.40 and 1.50 for predicting no change, once two partly finished cases are counted", "least_change_taken_as_resolved": "0.45 eV"}}, "failed": {"a barrier's change between two contacts on one III–V crystal": "an error in a change of 0.22 eV, against a bar of 0.40 and 0.17 for predicting no change", "a barrier's change between two nitrides or other such compounds on Si or Ge": "an error in a change of 0.36 eV, against a bar of 0.40 and 0.26 for predicting no change"}}, "known_limit": "Where our DFT code holds a lanthanide's 4f shell in the core, it uses pslibrary's PAW files with an added f projector. That projector was set by agreement with VASP, so a repeat in VASP isn't wholly independent.", "notes": ["the 4f electrons of Dy are held in the core, as for a trivalent atom", "every interface is clean and at 0 K; the search lets the outer 3 to 4 Å of each crystal mix, which for a reactive metal can take up most or all of the contact, as that may be only 11 Å thick", "the search is short and can miss the lowest arrangement, and the barriers have no image lowering or band bending", "the k-mesh is shifted to leave out the zone's centre, so states at a band's very edge aren't sampled; a negative barrier means that the Fermi level lies in the band, and its size is rough", "VASP supplied the band edges' small steps from the k-mesh to the true extrema, and the spin–orbit shift", "the learned potential was given Y in place of Dy"], "caution": "Some of these results are doubtful; see the notes after them.", "electron_barrier_eV": 0.53, "hole_barrier_eV": 1.43, "hse06_band_gap_eV": 1.96, "interface_energy_J_per_m2": -2.17, "interface_energy_with_no_reservoir_J_per_m2": -1.85, "values_are": "means over the cells", "cells_without_a_result": 0, "barrier_standard_error_eV": 0.16, "barrier_standard_error_is": "from the difference between a cell's two interfaces", "chemical_potentials_against_the_elements_eV": {"Zn": -0.57, "Te": -0.57, "Dy": 0.0}, "cells": [{"contact_face": "(10-10)", "contact_strains_percent": [3.1, -5.3], "area_angstrom2": 79.3, "formula": "Dy40Te43Zn35", "electron_barrier_eV": 0.4, "hole_barrier_eV": 1.56, "interface_energy_J_per_m2": -2.32, "rough_electron_barriers_at_the_semiconductors_upper_and_lower_faces_from_the_field_in_its_middle_eV": [0.25, 0.55], "k_mesh": [4, 4, 1], "largest_force_eV_per_angstrom": 0.061, "relaxation_settled": true, "thickest_mixed_layer_angstrom": 6.7, "contact_atoms": 40, "contact_atoms_over_3.6_angstrom_from_the_semiconductors": 15, "structure_from_the_learned_potential": {"lattice_angstrom": [[4.324, 6.115, 0.0], [-8.647, 6.115, 0.0], [1.774, 2.348, 44.056]], "species": ["Dy", "Dy", "Dy", "Dy", "Dy", "Dy", "Dy", "Dy", "Te", "Zn", "Te", "Te", "Te", "Zn", "Dy", "Dy", "Dy", "Te", "Te", "Dy", "Zn", "Te", "Te", "Te", "Zn", "Zn", "Te", "Te", "Te", "Zn", "Zn", "Zn", "Te", "Te", "Te", "Zn", "Zn", "Zn", "Te", "Te", "Te", "Zn", "Zn", "Zn", "Te", "Te", "Te", "Zn", "Zn", "Zn", "Te", "Te", "Te", "Zn", "Zn", "Zn", "Te", "Te", "Te", "Zn", "Zn", "Zn", "Te", "Te", "Te", "Zn", "Zn", "Zn", "Zn", "Zn", "Te", "Te", "Te", "Zn", "Zn", "Zn", "Te", "Te", "Dy", "Te", "Te", "Te", "Te", "Dy", "Dy", "Zn", "Te", "Dy", "Dy", "Zn", "Zn", "Te", "Dy", "Te", "Dy", "Dy", "Dy", "Dy", "Te", "Zn", "Dy", "Dy", "Dy", "Dy", "Dy", "Dy", "Dy", "Dy", "Dy", "Dy", "Dy", "Dy", "Dy", "Dy", "Dy", "Dy", "Dy", "Dy"], "cartesian_positions_angstrom": [[0.87, 7.932, -17.952], [-5.601, 7.913, -17.803], [-1.346, 4.895, -17.78], [-3.493, 11.036, -17.626], [-4.627, 4.739, -15.837], [1.863, 4.433, -15.547], [-2.643, 7.871, -15.288], [-0.672, 1.689, -15.163], [0.534, 7.855, -14.953], [-6.278, 7.666, -14.911], [-1.451, 4.751, -14.685], [-3.696, 10.972, -14.479], [-4.557, 6.264, -13.241], [1.309, 3.022, -12.992], [0.461, 5.91, -12.518], [-3.393, 3.615, -12.502], [-4.59, 9.097, -12.294], [-1.642, 8.136, -12.059], [-1.367, 1.493, -11.832], [-7.159, 6.359, -11.768], [1.866, 2.927, -10.299], [-0.039, 4.777, -9.736], [-4.314, 10.671, -9.739], [-4.294, 4.635, -9.693], [-2.102, 9.186, -9.596], [-2.056, 3.113, -9.568], [-6.505, 7.728, -7.744], [2.19, 7.615, -7.548], [-2.165, 7.624, -7.534], [0.005, 6.152, -7.479], [-4.365, 6.182, -7.492], [-8.586, 6.161, -7.475], [-4.324, 4.586, -5.405], [-4.324, 10.701, -5.405], [0.0, 4.586, -5.405], [-2.162, 9.172, -5.405], [-6.486, 9.172, -5.405], [-2.162, 3.057, -5.405], [-2.162, 7.643, -3.243], [-6.486, 7.643, -3.243], [-2.162, 1.529, -3.243], [-4.324, 6.115, -3.243], [-8.647, 6.115, -3.243], [0.0, 6.115, -3.243], [-4.324, 4.586, -1.081], [-4.324, 10.701, -1.081], [0.0, 4.586, -1.081], [-2.162, 9.172, -1.081], [-6.486, 9.172, -1.081], [-2.162, 3.057, -1.081], [-2.162, 7.643, 1.081], [-6.486, 7.643, 1.081], [-2.162, 1.529, 1.081], [-4.324, 6.115, 1.081], [-8.647, 6.115, 1.081], [0.0, 6.115, 1.081], [-4.324, 4.586, 3.243], [-4.324, 10.701, 3.243], [0.0, 4.586, 3.243], [-2.162, 9.172, 3.243], [-6.486, 9.172, 3.243], [-2.162, 3.057, 3.243], [-2.162, 7.643, 5.405], [-6.486, 7.643, 5.405], [-2.162, 1.529, 5.405], [-4.324, 6.115, 5.405], [-8.647, 6.115, 5.405], [0.0, 6.115, 5.405], [-2.226, 3.146, 7.37], [-2.133, 9.139, 7.543], [-4.335, 10.637, 7.547], [-4.366, 4.661, 7.659], [-0.005, 4.646, 7.637], [-6.514, 9.092, 7.633], [-8.403, 6.014, 9.619], [0.148, 6.411, 9.689], [-2.009, 1.686, 9.683], [-2.11, 7.792, 9.834], [-2.453, 4.759, 10.046], [-6.376, 7.706, 9.906], [0.001, 4.854, 11.861], [-4.273, 4.699, 12.443], [-4.484, 11.018, 12.118], [-4.055, 7.924, 12.216], [0.063, 1.849, 11.952], [-0.136, 6.914, 13.817], [-6.513, 7.974, 14.07], [-2.323, 11.085, 14.378], [1.843, 4.872, 14.343], [-2.492, 5.798, 14.102], [-2.119, 8.253, 14.467], [-0.351, 3.294, 16.377], [1.098, 9.056, 15.326], [-4.662, 11.439, 16.487], [-4.487, 8.46, 16.227], [-0.978, 6.215, 16.552], [-0.76, 1.274, 18.668], [1.652, 4.248, 18.536], [-4.272, 5.516, 16.573], [-1.691, 8.984, 16.844], [-1.547, 4.288, 19.816], [-6.041, 7.33, 19.865], [0.421, 7.181, 19.828], [-3.802, 10.335, 19.613], [-2.862, 7.264, 19.055], [-0.456, 10.191, 19.148], [0.461, 2.703, 21.888], [-3.828, 5.732, 22.038], [2.677, 5.691, 21.821], [-1.748, 8.782, 22.052], [-2.791, 2.658, 22.96], [-7.06, 5.754, 22.985], [-0.548, 5.725, 23.011], [-4.98, 8.796, 23.008], [-0.593, 1.114, 25.013], [-4.948, 4.222, 25.172], [1.564, 4.209, 25.15], [-2.787, 7.237, 24.987]]}, "structure_relaxed_in_r2scan": {"lattice_angstrom": [[4.324, 6.115, 0.0], [-8.647, 6.115, 0.0], [1.855, 2.31, 43.816]], "species": ["Dy", "Dy", "Dy", "Dy", "Dy", "Dy", "Dy", "Dy", "Te", "Zn", "Te", "Te", "Te", "Zn", "Dy", "Dy", "Dy", "Te", "Te", "Dy", "Zn", "Te", "Te", "Te", "Zn", "Zn", "Te", "Te", "Te", "Zn", "Zn", "Zn", "Te", "Te", "Te", "Zn", "Zn", "Zn", "Te", "Te", "Te", "Zn", "Zn", "Zn", "Te", "Te", "Te", "Zn", "Zn", "Zn", "Te", "Te", "Te", "Zn", "Zn", "Zn", "Te", "Te", "Te", "Zn", "Zn", "Zn", "Te", "Te", "Te", "Zn", "Zn", "Zn", "Zn", "Zn", "Te", "Te", "Te", "Zn", "Zn", "Zn", "Te", "Te", "Dy", "Te", "Te", "Te", "Te", "Dy", "Dy", "Zn", "Te", "Dy", "Dy", "Zn", "Zn", "Te", "Dy", "Te", "Dy", "Dy", "Dy", "Dy", "Te", "Zn", "Dy", "Dy", "Dy", "Dy", "Dy", "Dy", "Dy", "Dy", "Dy", "Dy", "Dy", "Dy", "Dy", "Dy", "Dy", "Dy", "Dy", "Dy"], "cartesian_positions_angstrom": [[0.764, 7.97, -17.938], [-5.683, 7.931, -17.796], [-1.406, 4.963, -17.753], [-3.534, 11.113, -17.61], [-4.739, 4.803, -15.82], [1.903, 4.398, -15.518], [-2.661, 7.869, -15.276], [-0.674, 1.611, -15.062], [0.53, 7.918, -14.959], [-6.263, 7.637, -14.96], [-1.396, 4.7, -14.668], [-3.668, 10.935, -14.491], [-4.576, 6.238, -13.177], [1.267, 3.045, -13.006], [0.519, 5.958, -12.58], [-3.412, 3.598, -12.49], [-4.638, 9.063, -12.339], [-1.658, 8.103, -11.998], [-1.367, 1.504, -11.819], [-7.27, 6.323, -11.881], [1.838, 2.849, -10.307], [0.016, 4.751, -9.769], [-4.293, 10.645, -9.744], [-4.302, 4.67, -9.658], [-2.076, 9.197, -9.591], [-2.071, 3.159, -9.624], [-6.483, 7.735, -7.678], [2.209, 7.647, -7.561], [-2.136, 7.622, -7.512], [0.039, 6.135, -7.542], [-4.356, 6.2, -7.498], [-8.57, 6.165, -7.52], [-4.324, 4.586, -5.405], [-4.324, 10.701, -5.405], [0.0, 4.586, -5.405], [-2.162, 9.172, -5.405], [-6.486, 9.172, -5.405], [-2.162, 3.057, -5.405], [-2.162, 7.643, -3.243], [-6.486, 7.643, -3.243], [-2.162, 1.529, -3.243], [-4.324, 6.115, -3.243], [-8.647, 6.115, -3.243], [0.0, 6.115, -3.243], [-4.324, 4.586, -1.081], [-4.324, 10.701, -1.081], [0.0, 4.586, -1.081], [-2.162, 9.172, -1.081], [-6.486, 9.172, -1.081], [-2.162, 3.057, -1.081], [-2.162, 7.643, 1.081], [-6.486, 7.643, 1.081], [-2.162, 1.529, 1.081], [-4.324, 6.115, 1.081], [-8.647, 6.115, 1.081], [0.0, 6.115, 1.081], [-4.324, 4.586, 3.243], [-4.324, 10.701, 3.243], [0.0, 4.586, 3.243], [-2.162, 9.172, 3.243], [-6.486, 9.172, 3.243], [-2.162, 3.057, 3.243], [-2.162, 7.643, 5.405], [-6.486, 7.643, 5.405], [-2.162, 1.529, 5.405], [-4.324, 6.115, 5.405], [-8.647, 6.115, 5.405], [0.0, 6.115, 5.405], [-2.221, 3.14, 7.402], [-2.143, 9.135, 7.582], [-4.331, 10.667, 7.566], [-4.359, 4.659, 7.636], [-0.002, 4.649, 7.616], [-6.516, 9.1, 7.69], [-8.443, 6.049, 9.669], [0.121, 6.399, 9.704], [-2.048, 1.699, 9.671], [-2.124, 7.799, 9.846], [-2.505, 4.767, 10.145], [-6.349, 7.697, 9.918], [-0.056, 4.831, 11.869], [-4.28, 4.725, 12.5], [-4.457, 11.003, 12.141], [-4.038, 7.967, 12.283], [0.081, 1.835, 11.989], [-0.139, 6.893, 13.803], [-6.508, 7.973, 14.106], [-2.343, 11.13, 14.471], [1.865, 4.85, 14.278], [-2.535, 5.868, 14.148], [-2.071, 8.314, 14.456], [-0.422, 3.3, 16.367], [1.04, 9.138, 15.258], [-4.76, 11.414, 16.48], [-4.415, 8.44, 16.195], [-0.981, 6.25, 16.549], [-0.801, 1.264, 18.665], [1.611, 4.191, 18.552], [-4.222, 5.52, 16.711], [-1.653, 9.021, 16.838], [-1.565, 4.305, 19.71], [-6.008, 7.281, 19.815], [0.369, 7.106, 19.837], [-3.832, 10.323, 19.485], [-2.828, 7.334, 19.071], [-0.469, 10.102, 19.248], [0.434, 2.734, 21.767], [-3.769, 5.712, 21.98], [2.725, 5.628, 21.719], [-1.818, 8.799, 22.009], [-2.8, 2.6, 22.812], [-7.026, 5.79, 22.817], [-0.511, 5.758, 22.915], [-5.046, 8.727, 22.876], [-0.572, 1.1, 24.808], [-4.944, 4.226, 25.0], [1.571, 4.21, 24.942], [-2.798, 7.228, 24.842]]}}, {"contact_face": "(0001)", "contact_strains_percent": [-2.8, -4.8], "area_angstrom2": 105.8, "formula": "Dy51Te57Zn53", "electron_barrier_eV": 0.66, "hole_barrier_eV": 1.29, "interface_energy_J_per_m2": -2.02, "rough_electron_barriers_at_the_semiconductors_upper_and_lower_faces_from_the_field_in_its_middle_eV": [0.94, 0.39], "k_mesh": [4, 2, 1], "largest_force_eV_per_angstrom": 0.076, "relaxation_settled": true, "thickest_mixed_layer_angstrom": 4.8, "contact_atoms": 51, "contact_atoms_over_3.6_angstrom_from_the_semiconductors": 10, "structure_from_the_learned_potential": {"lattice_angstrom": [[0.0, 6.115, 0.0], [-17.295, 0.0, 0.0], [-7.56, -3.187, 44.32]], "species": ["Dy", "Dy", "Dy", "Dy", "Dy", "Dy", "Dy", "Dy", "Dy", "Dy", "Zn", "Zn", "Zn", "Te", "Dy", "Dy", "Dy", "Dy", "Dy", "Dy", "Dy", "Dy", "Zn", "Te", "Te", "Te", "Zn", "Te", "Dy", "Te", "Te", "Te", "Dy", "Dy", "Zn", "Te", "Te", "Te", "Te", "Zn", "Zn", "Zn", "Te", "Zn", "Zn", "Te", "Zn", "Te", "Te", "Zn", "Te", "Te", "Te", "Te", "Zn", "Zn", "Zn", "Zn", "Te", "Te", "Te", "Te", "Zn", "Zn", "Zn", "Zn", "Te", "Te", "Te", "Te", "Zn", "Zn", "Zn", "Zn", "Te", "Te", "Te", "Te", "Zn", "Zn", "Zn", "Zn", "Te", "Te", "Te", "Te", "Zn", "Zn", "Zn", "Zn", "Te", "Te", "Te", "Te", "Zn", "Zn", "Zn", "Zn", "Zn", "Te", "Zn", "Te", "Te", "Te", "Zn", "Zn", "Zn", "Zn", "Zn", "Zn", "Te", "Te", "Te", "Te", "Te", "Zn", "Te", "Te", "Dy", "Dy", "Dy", "Te", "Zn", "Te", "Zn", "Zn", "Dy", "Zn", "Dy", "Dy", "Zn", "Dy", "Dy", "Dy", "Dy", "Zn", "Zn", "Te", "Te", "Te", "Te", "Dy", "Dy", "Dy", "Dy", "Dy", "Dy", "Dy", "Dy", "Dy", "Dy", "Dy", "Dy", "Dy", "Dy", "Dy", "Dy", "Dy", "Dy", "Dy", "Dy"], "cartesian_positions_angstrom": [[-2.114, 3.19, -19.471], [-10.761, 0.197, -19.175], [-5.403, 3.436, -19.178], [-16.139, 3.457, -19.168], [-7.447, 0.157, -18.969], [-14.082, 0.267, -19.091], [-0.122, 0.382, -18.608], [-12.668, 3.269, -18.493], [-8.876, 3.225, -18.467], [-3.966, 0.324, -18.333], [-10.787, 1.881, -16.603], [-15.083, 1.882, -16.745], [-1.874, 1.685, -16.715], [-6.402, 1.83, -16.54], [-1.857, 4.597, -16.318], [-15.079, 4.926, -16.16], [-10.625, 4.993, -16.063], [-6.344, 4.867, -15.986], [-12.942, 1.892, -14.56], [-17.133, 1.791, -14.486], [-8.819, 1.902, -14.428], [-4.015, 1.892, -14.431], [-3.912, 4.979, -14.57], [-12.896, 4.947, -14.058], [-17.2, 4.855, -14.015], [-8.437, 4.955, -13.861], [-5.402, 5.601, -12.778], [-6.44, 1.894, -12.317], [-2.326, 4.867, -12.205], [-15.05, 1.83, -12.105], [-10.869, 1.852, -12.064], [-2.016, 1.784, -12.06], [-10.724, 4.935, -11.966], [-15.047, 4.92, -11.968], [-6.478, 3.012, -9.914], [-4.331, 4.668, -9.841], [-8.631, 4.64, -9.757], [-17.307, 4.692, -9.805], [-12.945, 4.65, -9.71], [-15.167, 2.981, -9.626], [-2.192, 3.03, -9.645], [-10.711, 3.008, -9.553], [-6.482, 1.568, -7.664], [-8.592, 6.092, -7.543], [-4.363, 6.104, -7.565], [-2.176, 1.502, -7.566], [-0.024, 6.1, -7.533], [-15.146, 1.488, -7.544], [-10.793, 1.465, -7.519], [-12.966, 6.128, -7.494], [-12.971, 4.586, -5.405], [-8.647, 4.586, -5.405], [-4.324, 4.586, -5.405], [0.0, 4.586, -5.405], [-10.809, 3.057, -5.405], [-6.486, 3.057, -5.405], [-2.162, 3.057, -5.405], [-15.133, 3.057, -5.405], [-10.809, 1.529, -3.243], [-6.486, 1.529, -3.243], [-2.162, 1.529, -3.243], [-15.133, 1.529, -3.243], [-8.647, 0.0, -3.243], [-4.324, 0.0, -3.243], [0.0, 0.0, -3.243], [-12.971, 0.0, -3.243], [-8.647, 4.586, -1.081], [-4.324, 4.586, -1.081], [0.0, 4.586, -1.081], [-12.971, 4.586, -1.081], [-6.486, 3.057, -1.081], [-2.162, 3.057, -1.081], [-15.133, 3.057, -1.081], [-10.809, 3.057, -1.081], [-6.486, 1.529, 1.081], [-2.162, 1.529, 1.081], [-15.133, 1.529, 1.081], [-10.809, 1.529, 1.081], [-4.324, 0.0, 1.081], [0.0, 0.0, 1.081], [-12.971, 0.0, 1.081], [-8.647, 0.0, 1.081], [-4.324, 4.586, 3.243], [0.0, 4.586, 3.243], [-12.971, 4.586, 3.243], [-8.647, 4.586, 3.243], [-2.162, 3.057, 3.243], [-15.133, 3.057, 3.243], [-10.809, 3.057, 3.243], [-6.486, 3.057, 3.243], [-2.162, 1.529, 5.405], [-15.133, 1.529, 5.405], [-10.809, 1.529, 5.405], [-6.486, 1.529, 5.405], [0.0, 0.0, 5.405], [-12.971, 0.0, 5.405], [-8.647, 0.0, 5.405], [-4.324, 0.0, 5.405], [-15.134, 3.134, 7.485], [-12.954, 4.586, 7.524], [-10.779, 3.079, 7.526], [-8.614, 4.538, 7.541], [-0.026, 4.582, 7.574], [-4.346, 4.563, 7.577], [-2.193, 3.052, 7.575], [-6.483, 2.952, 7.632], [-17.221, 0.209, 9.509], [-8.614, 0.055, 9.555], [-13.001, 0.046, 9.599], [-4.399, 0.112, 9.634], [-15.104, 1.722, 9.724], [-10.819, 1.541, 9.696], [-6.544, 1.604, 9.884], [-2.142, 1.581, 9.934], [-4.423, 4.442, 11.716], [-13.545, 5.393, 11.761], [-16.562, 4.862, 12.038], [-8.885, 4.741, 12.078], [-2.056, 6.065, 12.531], [-9.723, 1.65, 12.522], [-15.462, 1.772, 12.827], [-12.598, 3.142, 13.138], [-12.652, 0.496, 13.667], [-6.859, 1.892, 13.82], [-3.304, 3.632, 14.09], [-0.508, 3.572, 14.136], [-6.366, 4.971, 13.948], [-1.948, 1.636, 14.748], [-14.73, 4.852, 14.764], [-10.573, 4.848, 14.677], [-8.762, 0.776, 15.457], [-4.882, 1.811, 16.098], [-2.216, 5.053, 16.35], [-12.605, 1.925, 16.154], [-16.366, 1.955, 16.279], [-5.054, 4.792, 16.712], [-7.508, 5.168, 16.805], [-9.657, 2.932, 16.928], [-16.568, 5.004, 17.167], [-12.59, 5.01, 17.111], [-1.98, 2.021, 17.446], [-9.826, 0.1, 18.334], [-14.69, 3.585, 19.237], [-4.291, 3.39, 19.328], [-7.791, 3.252, 19.337], [-6.129, 0.219, 19.148], [-11.274, 3.149, 19.647], [-0.838, 3.748, 19.691], [-13.389, 0.626, 19.524], [-16.816, 0.644, 19.69], [-2.897, 0.276, 19.755], [-13.044, 2.672, 22.573], [-11.365, 5.844, 21.886], [-16.471, 2.519, 22.347], [-14.946, 5.573, 22.459], [-2.754, 2.482, 22.3], [-1.076, 5.641, 22.734], [-6.228, 2.51, 22.353], [-4.574, 5.478, 22.453], [-9.646, 2.812, 22.788], [-8.072, 5.781, 21.753]]}, "structure_relaxed_in_r2scan": {"lattice_angstrom": [[0.0, 6.115, 0.0], [-17.295, 0.0, 0.0], [-7.547, -2.793, 44.045]], "species": ["Dy", "Dy", "Dy", "Dy", "Dy", "Dy", "Dy", "Dy", "Dy", "Dy", "Zn", "Zn", "Zn", "Te", "Dy", "Dy", "Dy", "Dy", "Dy", "Dy", "Dy", "Dy", "Zn", "Te", "Te", "Te", "Zn", "Te", "Dy", "Te", "Te", "Te", "Dy", "Dy", "Zn", "Te", "Te", "Te", "Te", "Zn", "Zn", "Zn", "Te", "Zn", "Zn", "Te", "Zn", "Te", "Te", "Zn", "Te", "Te", "Te", "Te", "Zn", "Zn", "Zn", "Zn", "Te", "Te", "Te", "Te", "Zn", "Zn", "Zn", "Zn", "Te", "Te", "Te", "Te", "Zn", "Zn", "Zn", "Zn", "Te", "Te", "Te", "Te", "Zn", "Zn", "Zn", "Zn", "Te", "Te", "Te", "Te", "Zn", "Zn", "Zn", "Zn", "Te", "Te", "Te", "Te", "Zn", "Zn", "Zn", "Zn", "Zn", "Te", "Zn", "Te", "Te", "Te", "Zn", "Zn", "Zn", "Zn", "Zn", "Zn", "Te", "Te", "Te", "Te", "Te", "Zn", "Te", "Te", "Dy", "Dy", "Dy", "Te", "Zn", "Te", "Zn", "Zn", "Dy", "Zn", "Dy", "Dy", "Zn", "Dy", "Dy", "Dy", "Dy", "Zn", "Zn", "Te", "Te", "Te", "Te", "Dy", "Dy", "Dy", "Dy", "Dy", "Dy", "Dy", "Dy", "Dy", "Dy", "Dy", "Dy", "Dy", "Dy", "Dy", "Dy", "Dy", "Dy", "Dy", "Dy"], "cartesian_positions_angstrom": [[-2.097, 3.154, -19.21], [-10.689, 0.12, -19.148], [-5.535, 3.442, -19.153], [-16.041, 3.296, -18.948], [-7.34, 0.163, -19.018], [-14.014, 0.271, -18.93], [-0.197, 0.265, -18.845], [-12.595, 3.273, -18.602], [-8.945, 3.259, -18.475], [-3.911, 0.325, -18.43], [-10.874, 1.888, -16.563], [-15.07, 1.862, -16.557], [-1.717, 1.616, -16.625], [-6.445, 1.859, -16.528], [-1.82, 4.636, -16.249], [-15.138, 4.951, -16.162], [-10.72, 5.024, -16.061], [-6.326, 4.903, -16.01], [-12.952, 1.905, -14.444], [-17.092, 1.815, -14.376], [-8.873, 1.908, -14.45], [-3.956, 1.992, -14.543], [-3.903, 5.085, -14.596], [-12.956, 4.96, -14.069], [-17.184, 4.866, -13.951], [-8.466, 4.962, -13.904], [-5.401, 5.702, -12.838], [-6.48, 1.918, -12.33], [-2.355, 4.922, -12.25], [-15.034, 1.835, -12.039], [-10.849, 1.876, -12.043], [-2.059, 1.833, -12.074], [-10.794, 4.958, -12.038], [-15.024, 4.923, -11.957], [-6.495, 3.025, -9.954], [-4.344, 4.655, -9.837], [-8.64, 4.655, -9.787], [-17.331, 4.668, -9.794], [-12.92, 4.614, -9.683], [-15.178, 2.997, -9.602], [-2.226, 3.012, -9.662], [-10.679, 3.007, -9.56], [-6.483, 1.578, -7.66], [-8.58, 6.08, -7.581], [-4.371, 6.096, -7.6], [-2.183, 1.504, -7.554], [-0.035, 6.092, -7.568], [-15.148, 1.487, -7.527], [-10.778, 1.471, -7.511], [-12.958, 6.131, -7.524], [-12.971, 4.586, -5.405], [-8.647, 4.586, -5.405], [-4.324, 4.586, -5.405], [0.0, 4.586, -5.405], [-10.809, 3.057, -5.405], [-6.486, 3.057, -5.405], [-2.162, 3.057, -5.405], [-15.133, 3.057, -5.405], [-10.809, 1.529, -3.243], [-6.486, 1.529, -3.243], [-2.162, 1.529, -3.243], [-15.133, 1.529, -3.243], [-8.647, 0.0, -3.243], [-4.324, 0.0, -3.243], [0.0, 0.0, -3.243], [-12.971, 0.0, -3.243], [-8.647, 4.586, -1.081], [-4.324, 4.586, -1.081], [0.0, 4.586, -1.081], [-12.971, 4.586, -1.081], [-6.486, 3.057, -1.081], [-2.162, 3.057, -1.081], [-15.133, 3.057, -1.081], [-10.809, 3.057, -1.081], [-6.486, 1.529, 1.081], [-2.162, 1.529, 1.081], [-15.133, 1.529, 1.081], [-10.809, 1.529, 1.081], [-4.324, 0.0, 1.081], [0.0, 0.0, 1.081], [-12.971, 0.0, 1.081], [-8.647, 0.0, 1.081], [-4.324, 4.586, 3.243], [0.0, 4.586, 3.243], [-12.971, 4.586, 3.243], [-8.647, 4.586, 3.243], [-2.162, 3.057, 3.243], [-15.133, 3.057, 3.243], [-10.809, 3.057, 3.243], [-6.486, 3.057, 3.243], [-2.162, 1.529, 5.405], [-15.133, 1.529, 5.405], [-10.809, 1.529, 5.405], [-6.486, 1.529, 5.405], [0.0, 0.0, 5.405], [-12.971, 0.0, 5.405], [-8.647, 0.0, 5.405], [-4.324, 0.0, 5.405], [-15.115, 3.121, 7.537], [-12.94, 4.582, 7.508], [-10.783, 3.066, 7.57], [-8.611, 4.544, 7.544], [-0.009, 4.587, 7.559], [-4.326, 4.564, 7.567], [-2.172, 3.053, 7.595], [-6.473, 2.964, 7.642], [-17.147, 0.188, 9.531], [-8.606, 0.1, 9.545], [-12.963, -0.086, 9.706], [-4.368, 0.108, 9.633], [-15.046, 1.71, 9.738], [-10.824, 1.524, 9.719], [-6.502, 1.597, 9.852], [-2.101, 1.553, 9.906], [-4.49, 4.519, 11.743], [-13.64, 5.326, 11.834], [-16.579, 4.875, 11.978], [-8.965, 4.784, 12.141], [-2.073, 6.058, 12.532], [-9.834, 1.692, 12.616], [-15.51, 1.756, 12.879], [-12.67, 3.173, 13.246], [-12.712, 0.535, 13.632], [-6.839, 1.941, 13.771], [-3.395, 3.54, 14.004], [-0.489, 3.578, 14.071], [-6.452, 5.024, 14.019], [-1.96, 1.63, 14.703], [-14.844, 4.892, 14.803], [-10.601, 4.951, 14.765], [-8.772, 0.868, 15.394], [-4.938, 1.893, 16.145], [-2.35, 5.067, 16.225], [-12.684, 2.001, 16.225], [-16.441, 1.97, 16.242], [-5.217, 4.946, 16.802], [-7.689, 5.358, 16.901], [-9.593, 2.969, 16.829], [-16.744, 5.016, 17.123], [-12.635, 5.123, 17.099], [-2.077, 2.136, 17.322], [-9.783, 0.464, 18.83], [-14.705, 3.582, 18.992], [-4.309, 3.488, 19.268], [-7.757, 3.451, 19.264], [-6.227, 0.312, 19.285], [-11.305, 3.469, 19.447], [-0.855, 3.745, 19.658], [-13.2, 0.639, 19.64], [-16.669, 0.705, 19.59], [-2.937, 0.349, 19.579], [-13.051, 2.709, 22.269], [-11.331, 5.561, 22.173], [-16.421, 2.427, 22.325], [-14.962, 5.523, 22.264], [-2.735, 2.446, 22.244], [-1.054, 5.666, 22.443], [-6.133, 2.403, 22.215], [-4.541, 5.431, 22.332], [-9.621, 2.391, 22.184], [-7.958, 5.462, 22.142]]}}], "notes_on_the_results": {"notes": ["in cell 1 the two interfaces together are rich in the semiconductor's anions, as the search could choose among a face's endings and add atoms; a real contact with fewer to draw on could have another barrier", "in all of its cells the two crystals have mixed, so the interface isn't abrupt: the barrier there is that of the mixed layer found, and not of the contact's own crystal and face, and the interface energy includes the heat of that reaction, as far as this thin cell and short search let it go", "the search could add or remove atoms at the chemical potentials given, as if from a reservoir, and the interface energy includes what that gained; had the two crystals been their only source, with pure elements left over, the same cells would give −1.85 J/m², or less if those elements reacted in turn", "the calculated gap is 0.2 to 0.4 eV narrower than the measured one"]}, "run_times": ["structure search with the learned potential PET-MAD, 3 runs (118 to 161 atoms): 855 to 1,025 s each on 16 vCPUs (AMD EPYC).", "r²SCAN relaxation in our DFT code (118 atoms): 277 s on 16 vCPUs (AMD EPYC).", "r²SCAN single point in our DFT code (118 atoms): 775 s on 60 vCPUs (Intel Xeon).", "r²SCAN relaxation in our DFT code (161 atoms): 472 s on 60 vCPUs (Intel Xeon).", "r²SCAN single point in our DFT code (161 atoms): 123 s on 60 vCPUs (Intel Xeon)."]}